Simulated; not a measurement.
{"formula": "MnAu8Al2", "space_group": "P-1", "property": "magnetic ground state among collinear orders", "method": {"name": "r²SCAN", "program": "dft", "known_error": "On metals of V to Ni other than oxides and halides in our tests, it told rightly whether a magnet has a net moment or is an antiferromagnet in 82 of 96, made strong magnets' net moments 14% too large on average, and gave moments to 13 of 22 that have no magnetic order. Its competing phases and elements may have used any of our builds. Put on one zero, their energies agreed within 0.13 meV per atom in nine of ten, but about one magnetic run in fifty ended in another state."}, "notes": ["The moments are spins alone, and a site's is that within a sphere whose radius is about 0.4 of its atom's shortest bond.", "The values with spin–orbit coupling rest on a further run, with no atom moved and the spins started along c. All the others leave it out.", "Moments that are too large can reverse the polarisation's sign, as they do in iron.", "In our tests r²SCAN made most magnetic metals' net moments too large, a few by over half. A weak moment can be several times too large, and even a large one may not be real."], "caution": "Some of these results are doubtful; see the notes after them.", "structure": {"cell": {"a": 4.869, "b": 6.018, "c": 7.426, "alpha": 108.91, "beta": 106.73, "gamma": 97.99}, "sites": [["Mn", "1a", 0, 0, 0], ["Au", "2i", 0.1813, 0.9608, 0.3788], ["Au", "2i", 0.2154, 0.447, 0.3392], ["Au", "2i", 0.2956, 0.6431, 0.0429], ["Au", "2i", 0.3723, 0.8608, 0.7642], ["Al", "2i", 0.2637, 0.3762, 0.679]], "relaxed_in": "r²SCAN", "starting_structure": "a calculated one from the Alexandria database"}, "values": {"magnetic_order": "ferromagnetic", "kind_of_order_is_decided_in_this_method": false, "net_moment_μB_per_formula_unit": 4.61, "magnetisation_T": 0.28, "site_moments_μB": {"Mn": 4.36}, "spin_polarisation_at_fermi_level_percent": -6, "with_spin_orbit": {"sizes_of_spin_moments_μB": {"Mn": 4.36}, "net_spin_moment_μB_per_formula_unit": 4.65}, "without_it_on_the_same_k_points": {"sizes_of_spin_moments_μB": {"Mn": 4.37}, "net_spin_moment_μB_per_formula_unit": 4.66}, "list_of_orders": [{"order": "parallel spins", "energy_meV_per_magnetic_atom": 0}, {"order": "spins opposed in none of the Mn–Mn pairs at 4.86 Å, none at 6.05 Å and all at 7.41 Å", "energy_meV_per_magnetic_atom": 2.8}, {"order": "spins opposed in none of the Mn–Mn pairs at 4.86 Å, all at 6.05 Å and none at 7.41 Å", "energy_meV_per_magnetic_atom": 3.3}, {"order": "spins opposed in all of the Mn–Mn pairs at 4.86 Å, none at 6.05 Å and all at 7.41 Å", "energy_meV_per_magnetic_atom": 6.5}]}, "ground_state": {"method": "r²SCAN", "program": "dft", "energy_above_hull_meV_per_atom": 25}, "notes_on_the_results": {"notes": ["By their coarse meshes of k-points, the list's energies can be several meV off.", "The polarisation is averaged over about 0.1 eV, and is negative since it favours the minority spin.", "The magnetic order is undecided, since the lowest states are too close to rank with confidence. One of them has opposed spins and no net moment, and the values are for another.", "This is the lowest state found from nine collinear starts. The list's distances and energies, per Mn, are from rougher runs with fewer k-points, on the structure relaxed from parallel spins. With the two compared states relaxed and with the full k-points, the best other state lies 3.1 meV per Mn higher. The list leaves out further states, from +8.8 up."]}}